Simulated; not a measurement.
{"series": "Monolayers with Te as an adatom", "what_changes": "the host", "about": "These values are gathered from the members' own records, and the series may have further members that aren't given here. A pair of members is compared in the methods that have both. The methods disagree on it if two put it in opposite orders, each by more than any stated margin, and it's otherwise too close to tell if one is within that margin. Signs are counted likewise. A percentage is null where the mean size is within the margin. Agreement between methods doesn't show that they're right.", "quantities": [{"quantity": "the neutral defect's formation energy, with every element from its own phase, in eV", "methods_and_checks": ["Plane-wave DFT, of single defects or pairs in free-standing monolayers, in cells of 72 to 252 sites at Γ, with no spin–orbit coupling. Each charge's lowest shape and spin was searched for, and charged cells are corrected to a lone defect. HSE06, r²SCAN+rVV10 and rev-vdW-DF2 are relaxed on their own lattices. The screened hybrid, whose exact exchange follows the sheet's screening, is a single point on HSE06's structure. X_Y is X on a site of Y, v a vacancy, ad an adatom and i an interstitial. The levels missed their lab check, by about 15% of the gap against 12 that were measured on substrates, and ordered those no better than chance. HSE06's type of doping was right in 24 of 26 cases. No formation energy was checked against a measurement."], "members": [{"member": "Te_ad in MoS₂", "HSE06": 1.5, "r²SCAN+rVV10": 1.46, "rev-vdW-DF2": 1.42}, {"member": "Te_ad in WS₂", "HSE06": 1.64, "r²SCAN+rVV10": 1.62, "rev-vdW-DF2": 1.57}, {"member": "Te_ad in WSe₂", "HSE06": 1.61, "r²SCAN+rVV10": 1.63, "rev-vdW-DF2": 1.6}, {"member": "Te_ad in MoSe₂", "HSE06": 1.49, "r²SCAN+rVV10": 1.5, "rev-vdW-DF2": 1.47}, {"member": "Te_ad in MoTe₂", "HSE06": 1.12, "r²SCAN+rVV10": 1.15, "rev-vdW-DF2": 1.17}, {"member": "Te_ad in InSe", "note": "At the charge 0 the same atoms were 1.3 eV lower as another defect, in HSE06, which isn't counted.", "HSE06": 1.68, "r²SCAN+rVV10": 1.77, "rev-vdW-DF2": 1.68}, {"member": "Te_ad in phosphorene", "HSE06": 0.82, "r²SCAN+rVV10": 0.86, "rev-vdW-DF2": 0.86}, {"member": "Te_ad in HfS₂", "HSE06": 1.58, "r²SCAN+rVV10": 1.71, "rev-vdW-DF2": 1.56}, {"member": "Te_ad in PtSe₂", "note": "The defect overlaps its images, so this value depends on the cell's size. In r²SCAN+rVV10 it moves by +0.13 eV from Γ to the zone's boundary. In HSE06 the neutral adatom has moved one of the sheet's atoms 1.9 Å off its site, so this isn't a plain adatom's value.", "HSE06": 0.98, "r²SCAN+rVV10": 1.03, "rev-vdW-DF2": 0.9}, {"member": "Te_ad in SnS₂", "HSE06": 1.37, "r²SCAN+rVV10": 1.36, "rev-vdW-DF2": 1.15}, {"member": "Te_ad in GaTe", "HSE06": 1.29, "r²SCAN+rVV10": 1.36, "rev-vdW-DF2": 1.33}, {"member": "Te_ad in WTe₂", "HSE06": 1.14, "r²SCAN+rVV10": 1.18, "rev-vdW-DF2": 1.19}], "agreement": {"margin": 0.1, "all methods": {"on_each_member's_sign": {"agree": 12, "disagree": 0}, "on_each_pair's_order": {"agree": 49, "disagree": 0, "too_close_to_tell": 17}}, "r²SCAN+rVV10 against HSE06": {"on_each_member's_sign": {"agree": 12, "disagree": 0}, "on_each_pair's_order": {"agree": 53, "disagree": 0, "too_close_to_tell": 13}, "mean_difference": 0.0342, "mean_absolute_difference_as_percent_of_the_mean_size": 3.4, "mean_absolute_difference_in_changes_between_members_as_percent_of_their_mean_size": 16.9}, "rev-vdW-DF2 against HSE06": {"on_each_member's_sign": {"agree": 12, "disagree": 0}, "on_each_pair's_order": {"agree": 50, "disagree": 0, "too_close_to_tell": 16}, "mean_difference": -0.0267, "mean_absolute_difference_as_percent_of_the_mean_size": 4.2, "mean_absolute_difference_in_changes_between_members_as_percent_of_their_mean_size": 25.7}}}, {"quantity": "the (+1/0) level, in eV above the middle of each method's own gap", "methods_and_checks": ["Plane-wave DFT, of single defects or pairs in free-standing monolayers, in cells of 72 to 252 sites at Γ, with no spin–orbit coupling. Each charge's lowest shape and spin was searched for, and charged cells are corrected to a lone defect. HSE06, r²SCAN+rVV10 and rev-vdW-DF2 are relaxed on their own lattices. The screened hybrid, whose exact exchange follows the sheet's screening, is a single point on HSE06's structure. X_Y is X on a site of Y, v a vacancy, ad an adatom and i an interstitial. The levels missed their lab check, by about 15% of the gap against 12 that were measured on substrates, and ordered those no better than chance. HSE06's type of doping was right in 24 of 26 cases. No formation energy was checked against a measurement."], "members": [{"member": "Te_ad in MoS₂", "note": "HSE06's gap is 2.22 eV.", "HSE06": -1.07, "screened hybrid": -1.08, "r²SCAN+rVV10": -1.07, "rev-vdW-DF2": -1.05}, {"member": "Te_ad in WS₂", "note": "HSE06's gap is 2.36 eV.", "HSE06": -1.32, "screened hybrid": -1.29, "r²SCAN+rVV10": -1.22, "rev-vdW-DF2": -1.18}, {"member": "Te_ad in WSe₂", "note": "HSE06's gap is 2.08 eV. The defect overlaps its images, so this value depends on the cell's size. In r²SCAN+rVV10 it moves by -0.14 eV from Γ to the zone's boundary.", "HSE06": -1.3, "screened hybrid": -1.24, "r²SCAN+rVV10": -1.13}, {"member": "Te_ad in MoSe₂", "note": "HSE06's gap is 1.98 eV.", "HSE06": -1.18, "screened hybrid": -1.14, "r²SCAN+rVV10": -1.03, "rev-vdW-DF2": -1.01}, {"member": "Te_ad in MoTe₂", "note": "No such level was found in or near the gap."}, {"member": "Te_ad in InSe", "note": "HSE06's gap is 2.27 eV. At the charge 0 the same atoms were 1.3 eV lower as another defect, in HSE06, which isn't counted.", "HSE06": -0.47, "screened hybrid": -0.45, "r²SCAN+rVV10": -0.57, "rev-vdW-DF2": -0.45}, {"member": "Te_ad in phosphorene", "note": "No such level was found in or near the gap."}, {"member": "Te_ad in HfS₂", "note": "HSE06's gap is 2.18 eV.", "HSE06": -0.09, "screened hybrid": -0.08, "r²SCAN+rVV10": -0.12, "rev-vdW-DF2": -0.28}, {"member": "Te_ad in PtSe₂", "note": "HSE06's gap is 1.98 eV. In HSE06 the neutral adatom has moved one of the sheet's atoms 1.9 Å off its site, so this level may join two forms. At the charge +1, r²SCAN+rVV10 has another shape or spin than HSE06, and rev-vdW-DF2 starts from that.", "HSE06": -1.1, "screened hybrid": -1.03, "r²SCAN+rVV10": -1.03, "rev-vdW-DF2": -0.92}, {"member": "Te_ad in SnS₂", "note": "HSE06's gap is 2.52 eV.", "HSE06": -0.04, "screened hybrid": -0.04, "r²SCAN+rVV10": -0.21, "rev-vdW-DF2": -0.3}, {"member": "Te_ad in GaTe", "note": "HSE06's gap is 2.17 eV.", "HSE06": -1.02, "screened hybrid": -1.02, "r²SCAN+rVV10": -1.04, "rev-vdW-DF2": -0.86}, {"member": "Te_ad in WTe₂", "note": "No such level was found in or near the gap."}], "agreement": {"margin": 0.1, "all methods": {"on_each_member's_sign": {"agree": 7, "disagree": 0, "too_close_to_tell": 2}, "on_each_pair's_order": {"agree": 24, "disagree": 0, "too_close_to_tell": 12}}, "screened hybrid against HSE06": {"on_each_member's_sign": {"agree": 7, "disagree": 0, "too_close_to_tell": 2}, "on_each_pair's_order": {"agree": 28, "disagree": 0, "too_close_to_tell": 8}, "mean_difference": 0.0244, "mean_absolute_difference_as_percent_of_the_mean_size": 3.2, "mean_absolute_difference_in_changes_between_members_as_percent_of_their_mean_size": 5.9}, "r²SCAN+rVV10 against HSE06": {"on_each_member's_sign": {"agree": 7, "disagree": 0, "too_close_to_tell": 2}, "on_each_pair's_order": {"agree": 24, "disagree": 0, "too_close_to_tell": 12}, "mean_difference": 0.0189, "mean_absolute_difference_as_percent_of_the_mean_size": 10.7, "mean_absolute_difference_in_changes_between_members_as_percent_of_their_mean_size": 24.0}, "rev-vdW-DF2 against HSE06": {"on_each_member's_sign": {"agree": 6, "disagree": 0, "too_close_to_tell": 2}, "on_each_pair's_order": {"agree": 22, "disagree": 0, "too_close_to_tell": 6}, "mean_difference": 0.03, "mean_absolute_difference_as_percent_of_the_mean_size": 18.1, "mean_absolute_difference_in_changes_between_members_as_percent_of_their_mean_size": 33.1}}}, {"quantity": "the (0/-1) level, in eV above the middle of each method's own gap", "methods_and_checks": ["Plane-wave DFT, of single defects or pairs in free-standing monolayers, in cells of 72 to 252 sites at Γ, with no spin–orbit coupling. Each charge's lowest shape and spin was searched for, and charged cells are corrected to a lone defect. HSE06, r²SCAN+rVV10 and rev-vdW-DF2 are relaxed on their own lattices. The screened hybrid, whose exact exchange follows the sheet's screening, is a single point on HSE06's structure. X_Y is X on a site of Y, v a vacancy, ad an adatom and i an interstitial. The levels missed their lab check, by about 15% of the gap against 12 that were measured on substrates, and ordered those no better than chance. HSE06's type of doping was right in 24 of 26 cases. No formation energy was checked against a measurement."], "members": [{"member": "Te_ad in MoS₂", "note": "HSE06's gap is 2.22 eV.", "HSE06": 1.52, "screened hybrid": 1.43, "r²SCAN+rVV10": 1.34, "rev-vdW-DF2": 1.22}, {"member": "Te_ad in WS₂", "note": "HSE06's gap is 2.36 eV.", "HSE06": 1.46, "screened hybrid": 1.39, "r²SCAN+rVV10": 1.32, "rev-vdW-DF2": 1.18}, {"member": "Te_ad in WSe₂", "note": "HSE06's gap is 2.08 eV.", "HSE06": 1.11, "screened hybrid": 1.05, "r²SCAN+rVV10": 1.02, "rev-vdW-DF2": 0.89}, {"member": "Te_ad in MoSe₂", "note": "HSE06's gap is 1.98 eV. In HSE06 and the screened hybrid the perfect sheet's own level for trapped electrons is deeper than this one or within 0.2 eV of it, so in this step the defect holds them little better, if at all.", "HSE06": 1.2, "screened hybrid": 1.12, "r²SCAN+rVV10": 1.08, "rev-vdW-DF2": 0.94}, {"member": "Te_ad in MoTe₂", "note": "HSE06's gap is 1.57 eV. In HSE06 and the screened hybrid the perfect sheet's own level for trapped electrons is deeper than this one or within 0.2 eV of it, so in this step the defect holds them little better, if at all.", "HSE06": 0.73, "screened hybrid": 0.82, "r²SCAN+rVV10": 0.79}, {"member": "Te_ad in InSe", "note": "HSE06's gap is 2.27 eV. At the charge 0 the same atoms were 1.3 eV lower as another defect, in HSE06, which isn't counted.", "HSE06": 1.21, "screened hybrid": 1.18, "r²SCAN+rVV10": 1.21, "rev-vdW-DF2": 1.3}, {"member": "Te_ad in phosphorene", "note": "No such level was found in or near the gap."}, {"member": "Te_ad in HfS₂", "note": "HSE06's gap is 2.18 eV. At the charge -1 the carrier is lower when spread over the cell in HSE06, where a higher state that holds it is counted.", "HSE06": 1.29, "screened hybrid": 1.2, "r²SCAN+rVV10": 1.11}, {"member": "Te_ad in PtSe₂", "note": "HSE06's gap is 1.98 eV. In HSE06 the neutral adatom has moved one of the sheet's atoms 1.9 Å off its site, so this level may join two forms.", "HSE06": 1.09, "screened hybrid": 1.06, "r²SCAN+rVV10": 1.0, "rev-vdW-DF2": 1.0}, {"member": "Te_ad in SnS₂", "note": "No such level was found in or near the gap."}, {"member": "Te_ad in GaTe", "note": "HSE06's gap is 2.17 eV.", "HSE06": 1.25, "screened hybrid": 1.24, "r²SCAN+rVV10": 1.14, "rev-vdW-DF2": 1.04}, {"member": "Te_ad in WTe₂", "note": "HSE06's gap is 1.53 eV. In HSE06 and the screened hybrid the perfect sheet's own level for trapped electrons is deeper than this one or within 0.2 eV of it, so in this step the defect holds them little better, if at all. At the charge -1, r²SCAN+rVV10 has another shape or spin than HSE06, and rev-vdW-DF2 starts from that. At the charge -1 the carrier is lower when spread over the cell in r²SCAN+rVV10, where a higher state that holds it is counted.", "HSE06": 0.86, "screened hybrid": 0.86, "r²SCAN+rVV10": 1.06, "rev-vdW-DF2": 0.97}], "agreement": {"margin": 0.1, "all methods": {"on_each_member's_sign": {"agree": 10, "disagree": 0}, "on_each_pair's_order": {"agree": 24, "disagree": 1, "too_close_to_tell": 20}}, "screened hybrid against HSE06": {"on_each_member's_sign": {"agree": 10, "disagree": 0}, "on_each_pair's_order": {"agree": 33, "disagree": 0, "too_close_to_tell": 12}, "mean_difference": -0.037, "mean_absolute_difference_as_percent_of_the_mean_size": 4.7, "mean_absolute_difference_in_changes_between_members_as_percent_of_their_mean_size": 21.6}, "r²SCAN+rVV10 against HSE06": {"on_each_member's_sign": {"agree": 10, "disagree": 0}, "on_each_pair's_order": {"agree": 28, "disagree": 0, "too_close_to_tell": 17}, "mean_difference": -0.065, "mean_absolute_difference_as_percent_of_the_mean_size": 10.0, "mean_absolute_difference_in_changes_between_members_as_percent_of_their_mean_size": 46.4}, "rev-vdW-DF2 against HSE06": {"on_each_member's_sign": {"agree": 8, "disagree": 0}, "on_each_pair's_order": {"agree": 13, "disagree": 1, "too_close_to_tell": 14}, "mean_difference": -0.145, "mean_absolute_difference_as_percent_of_the_mean_size": 16.1, "mean_absolute_difference_in_changes_between_members_as_percent_of_their_mean_size": 75.9}}}]}